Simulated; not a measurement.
{"formula": "Ba3Mo2O6N2", "space_group": "R-3m", "property": "large polarons", "method": {"name": "r²SCAN, by Fröhlich's model and Feynman's solution of it, from the band masses, the Born charges and the vibrations at Γ", "program": "dft", "known_error": "In our tests on six simple semiconductors and halides, the electrons' coupling lay within 20% of the value that follows from measurements in five (listed by Devreese, arXiv:cond-mat/0004497) and was half of it in CuCl (whose measured phonon we took from memory), and holes, edges of d or f bands and compounds of Pb, Bi or Po weren't tested."}, "notes": ["Masses are in electron masses, at the polar phonons' energy from each band edge, and α is the Fröhlich coupling. The model leaves out short-range forces, which can trap a carrier whatever its α.", "Here k is in the reciprocal vectors of the cell that is given.", "The remaining notes are on the crystal's structure and ground state.", "In a wide-gap oxide of Ti, V, Nb, Ta, Mo or W, the gap in r²SCAN is typically 0 to 15% below the measured edge of absorption, by our tests."], "caution": "Some of these results are doubtful; see the notes after them.", "structure": {"cell": {"a": 5.99, "c": 21.422}, "sites": [["Ba", "3a", 0, 0, 0], ["Ba", "6c", 0, 0, 0.2016], ["Mo", "6c", 0, 0, 0.4068], ["O", "18h", 0.167, 0.833, 0.1017], ["N", "6c", 0, 0, 0.3263]], "relaxed_in": "r²SCAN", "starting_structure": "a calculated one from the Materials Project"}, "values": {"electron_frohlich_coupling": null, "electron_polaron_binding_meV": null, "electron_polaron_mass_m_e": null, "hole_frohlich_coupling": null, "hole_polaron_binding_meV": null, "hole_polaron_mass_m_e": null, "mean_longitudinal_polar_phonon_meV": null}, "ground_state": {"method": "r²SCAN", "program": "dft", "energy_above_hull_meV_per_atom": 9, "magnetic_order": "none"}, "notes_on_the_results": {"notes": ["A vibration at Γ is imaginary, at 32i cm⁻¹, so the crystal would distort. That vibration's kinetic energy is 100% O.", "ε∞ is 3.93. What follows is for the undistorted crystal, and leaves out any vibration that stays imaginary with the long wave's own field. By the others, 1/ε∞ − 1/ε₀, as a mean over directions, is 0.196. The longitudinal polar modes that screen most lie between 17 and 103 meV. One mean stands for them only roughly. Of all this, only ε∞ counts as a value.", "Electrons, at the zone-boundary point k = (0.5, 0, 0.5): the conductivity mass is 1.3, and α uses ⟨√m⟩² = 1.5. Summed over the polar modes, α is 5.02, and with a mean phonon of 35 meV the length √(ħ/2mω) is 8.6 Å. The polaron is bound by 190 meV, and its mass is 6.9. By direction and band, the masses run from about 0.81 to 3.1 or more, so one mass stands for them only roughly. Another valley at Γ, 0.13 eV further from the gap, is left out. None of these numbers for the electrons counts as a value, since the crystal would distort.", "Holes, at the zone-boundary point k = (0, 0, 1.5): the conductivity mass is 3.9, and α uses ⟨√m⟩² = 3.8, over 2 bands. Summed over the polar modes, α is 8.27, and with a mean phonon of 35 meV the length √(ħ/2mω) is 5.4 Å. The polaron is bound by 352 meV, and its mass is 700. With the band's anisotropy, the coupling is taken to add to the polaron's mass as α = 10.96 would in a round band. The bands' mixing, which is left out, would make the polaron heavier. By direction and band, the masses run from about 1.2 to 29 or more, so one mass stands for them only roughly. The polaron's binding and mass are unsure, since so strongly coupled a carrier may well trap itself and hop, which a large polaron's model doesn't describe. None of these numbers for the holes counts as a value, since the crystal would distort, and since in r²SCAN another valley at the zone-boundary point k = (0, 0.5, 1), or a flat stretch of the band, lies within 0.05 eV of their edge, and the model leaves that out.", "The remaining notes are on the crystal's structure and ground state.", "The crystal lies 9 meV per atom above another structure of this formula, one from our own calculations in space group C2."]}, "run_times": {"this_property": ["r²SCAN DFPT Γ-point phonons, permittivity and Born charges with their ground state (13 atoms, 50 k-points, further k-points of its own for the field's response): 20 s on 16 vCPUs (AMD EPYC).", "r²SCAN DFPT Γ-point phonons with their ground state (13 atoms, 196 k-points): 32 s on 16 vCPUs (AMD EPYC).", "r²SCAN single point with band energies (13 atoms, 50 k-points, bands at 98 k-points): 7 s on 16 vCPUs (AMD EPYC).", "r²SCAN single point with band energies, 6 runs (13 atoms, 50 k-points): from 6 s (bands at 3 k-points) to 15 s (bands at 56 k-points) on 4 vCPUs (AMD EPYC), summing to 51 s.", "Together these used 19 vCPU-minutes."]}}